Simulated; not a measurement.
{"series": "surface segregation, as the cover changes (dopant: Bi; crystal: Si; face: (001)-2×1)", "what_changes": "the cover", "about": "These values are gathered from the members' own records, and the series may have further members that aren't given here. A pair of members is compared in the methods that have both. The methods disagree on it if two put it in opposite orders, each by more than any stated margin, and it's otherwise too close to tell if one is within that margin. Signs are counted likewise. A percentage is null where the mean size is within the margin. Agreement between methods doesn't show that they're right.", "quantities": [{"quantity": "the segregation energy from a deep layer to the lowest site in the outermost layer of the atoms that it replaces, with any cover left in place, in eV", "methods_and_checks": ["Plane-wave PAW DFT on slabs in the DFT code, with no zero-point terms. The structures were relaxed with r²SCAN+rVV10, and any other method is a single point on those. This sort of step missed our check against measurements. Against 6 measured segregation enthalpies on Si(001) and Ge(001), r²SCAN+rVV10 was off by 0.29 eV on average (53% of their mean size), and too low in 4. On the same structures the error was 0.30 eV (53%) in HSE06-D3(BJ), 0.26 eV (47%) in rev-vdW-DF2, 0.28 eV (51%) in RPBE. Of 9 differences over 0.3 eV between those cases, r²SCAN+rVV10 had the right sign in 8, and was off by 0.39 eV (72%) on average. The references are all one laboratory's, from growth that may not have reached equilibrium, and no compound was checked. RPBE has no dispersion term, so can put a state that dispersion binds, as it does a large adsorbed molecule, far too high. The methods' agreement is therefore also counted without it. "], "members": [{"member": "Br", "note": "On a finer k-mesh, r²SCAN+rVV10 gives -0.49 eV. The program warned of one of its states in HSE06-D3(BJ).", "r²SCAN+rVV10": -0.54, "HSE06-D3(BJ)": -0.41, "rev-vdW-DF2": -0.6, "RPBE": -0.68}, {"member": "Cl", "note": "The program warned of one of its states in HSE06-D3(BJ).", "r²SCAN+rVV10": -0.19, "HSE06-D3(BJ)": -0.07, "rev-vdW-DF2": -0.27, "RPBE": -0.36}, {"member": "none", "note": "Its own record lists a doubt. Its deep reference's carrier lies at the surface, so the value depends on that depth. The program warned of one of its states in HSE06-D3(BJ).", "r²SCAN+rVV10": -2.27, "HSE06-D3(BJ)": -2.14, "rev-vdW-DF2": -2.12, "RPBE": -2.2}], "agreement": {"margin": 0.03, "all methods but RPBE": {"on_each_member's_sign": {"agree": 3, "disagree": 0}, "on_each_pair's_order": {"agree": 3, "disagree": 0}}, "all methods": {"on_each_member's_sign": {"agree": 3, "disagree": 0}, "on_each_pair's_order": {"agree": 3, "disagree": 0}}, "HSE06-D3(BJ) against r²SCAN+rVV10": {"on_each_member's_sign": {"agree": 3, "disagree": 0}, "on_each_pair's_order": {"agree": 3, "disagree": 0}, "mean_difference": 0.127, "mean_absolute_difference_as_percent_of_the_mean_size": 12.7, "mean_absolute_difference_in_changes_between_members_as_percent_of_their_mean_size": 0.5}, "rev-vdW-DF2 against r²SCAN+rVV10": {"on_each_member's_sign": {"agree": 3, "disagree": 0}, "on_each_pair's_order": {"agree": 3, "disagree": 0}, "mean_difference": 0.00333, "mean_absolute_difference_as_percent_of_the_mean_size": 9.7, "mean_absolute_difference_in_changes_between_members_as_percent_of_their_mean_size": 11.1}, "RPBE against r²SCAN+rVV10": {"on_each_member's_sign": {"agree": 3, "disagree": 0}, "on_each_pair's_order": {"agree": 3, "disagree": 0}, "mean_difference": -0.08, "mean_absolute_difference_as_percent_of_the_mean_size": 12.7, "mean_absolute_difference_in_changes_between_members_as_percent_of_their_mean_size": 11.5}}}, {"quantity": "the segregation energy from a deep layer to the lowest site in the second outermost layer of the atoms that it replaces, with any cover left in place, in eV", "methods_and_checks": ["Plane-wave PAW DFT on slabs in the DFT code, with no zero-point terms. The structures were relaxed with r²SCAN+rVV10, and any other method is a single point on those. This sort of step missed our check against measurements. Against 6 measured segregation enthalpies on Si(001) and Ge(001), r²SCAN+rVV10 was off by 0.29 eV on average (53% of their mean size), and too low in 4. On the same structures the error was 0.30 eV (53%) in HSE06-D3(BJ), 0.26 eV (47%) in rev-vdW-DF2, 0.28 eV (51%) in RPBE. Of 9 differences over 0.3 eV between those cases, r²SCAN+rVV10 had the right sign in 8, and was off by 0.39 eV (72%) on average. The references are all one laboratory's, from growth that may not have reached equilibrium, and no compound was checked. RPBE has no dispersion term, so can put a state that dispersion binds, as it does a large adsorbed molecule, far too high. The methods' agreement is therefore also counted without it. "], "members": [{"member": "Br", "note": "On a finer k-mesh, r²SCAN+rVV10 gives -0.24 eV. The program warned of one of its states in HSE06-D3(BJ).", "r²SCAN+rVV10": -0.26, "HSE06-D3(BJ)": -0.22, "rev-vdW-DF2": -0.25, "RPBE": -0.2}, {"member": "Cl", "note": "The program warned of one of its states in HSE06-D3(BJ).", "r²SCAN+rVV10": -0.27, "HSE06-D3(BJ)": -0.21, "rev-vdW-DF2": -0.26, "RPBE": -0.2}, {"member": "none", "note": "Its own record lists a doubt. Its deep reference's carrier lies at the surface, so the value depends on that depth. The program warned of one of its states in HSE06-D3(BJ).", "r²SCAN+rVV10": -0.63, "HSE06-D3(BJ)": -0.59, "rev-vdW-DF2": -0.61, "RPBE": -0.65}], "agreement": {"margin": 0.03, "all methods but RPBE": {"on_each_member's_sign": {"agree": 3, "disagree": 0}, "on_each_pair's_order": {"agree": 2, "disagree": 0, "too_close_to_tell": 1}}, "all methods": {"on_each_member's_sign": {"agree": 3, "disagree": 0}, "on_each_pair's_order": {"agree": 2, "disagree": 0, "too_close_to_tell": 1}}, "HSE06-D3(BJ) against r²SCAN+rVV10": {"on_each_member's_sign": {"agree": 3, "disagree": 0}, "on_each_pair's_order": {"agree": 2, "disagree": 0, "too_close_to_tell": 1}, "mean_difference": 0.0467, "mean_absolute_difference_as_percent_of_the_mean_size": 12.1, "mean_absolute_difference_in_changes_between_members_as_percent_of_their_mean_size": 5.4}, "rev-vdW-DF2 against r²SCAN+rVV10": {"on_each_member's_sign": {"agree": 3, "disagree": 0}, "on_each_pair's_order": {"agree": 2, "disagree": 0, "too_close_to_tell": 1}, "mean_difference": 0.0133, "mean_absolute_difference_as_percent_of_the_mean_size": 3.4, "mean_absolute_difference_in_changes_between_members_as_percent_of_their_mean_size": 2.7}, "RPBE against r²SCAN+rVV10": {"on_each_member's_sign": {"agree": 3, "disagree": 0}, "on_each_pair's_order": {"agree": 2, "disagree": 0, "too_close_to_tell": 1}, "mean_difference": 0.0367, "mean_absolute_difference_as_percent_of_the_mean_size": 12.9, "mean_absolute_difference_in_changes_between_members_as_percent_of_their_mean_size": 24.3}}}, {"quantity": "the segregation energy from a deep layer to a bare top site, whose covering atom goes to the gas as half a molecule, in eV", "methods_and_checks": ["Plane-wave PAW DFT on slabs in the DFT code, with no zero-point terms. The structures were relaxed with r²SCAN+rVV10, and any other method is a single point on those. This sort of step missed our check against measurements. Against 6 measured segregation enthalpies on Si(001) and Ge(001), r²SCAN+rVV10 was off by 0.29 eV on average (53% of their mean size), and too low in 4. On the same structures the error was 0.30 eV (53%) in HSE06-D3(BJ), 0.26 eV (47%) in rev-vdW-DF2, 0.28 eV (51%) in RPBE. Of 9 differences over 0.3 eV between those cases, r²SCAN+rVV10 had the right sign in 8, and was off by 0.39 eV (72%) on average. The references are all one laboratory's, from growth that may not have reached equilibrium, and no compound was checked. RPBE has no dispersion term, so can put a state that dispersion binds, as it does a large adsorbed molecule, far too high. The methods' agreement is therefore also counted without it. "], "members": [{"member": "Br", "note": "On a finer k-mesh, r²SCAN+rVV10 gives -0.48 eV. The program warned of one of its states in HSE06-D3(BJ).", "r²SCAN+rVV10": -0.53, "HSE06-D3(BJ)": -0.47, "rev-vdW-DF2": -0.64, "RPBE": -1.02}, {"member": "Cl", "note": "The program warned of one of its states in HSE06-D3(BJ).", "r²SCAN+rVV10": -0.1, "HSE06-D3(BJ)": -0.09, "rev-vdW-DF2": -0.22, "RPBE": -0.5}], "agreement": {"margin": 0.03, "all methods but RPBE": {"on_each_member's_sign": {"agree": 2, "disagree": 0}, "on_each_pair's_order": {"agree": 1, "disagree": 0}}, "all methods": {"on_each_member's_sign": {"agree": 2, "disagree": 0}, "on_each_pair's_order": {"agree": 1, "disagree": 0}}, "HSE06-D3(BJ) against r²SCAN+rVV10": {"on_each_member's_sign": {"agree": 2, "disagree": 0}, "on_each_pair's_order": {"agree": 1, "disagree": 0}, "mean_difference": 0.035, "mean_absolute_difference_as_percent_of_the_mean_size": 11.1, "mean_absolute_difference_in_changes_between_members_as_percent_of_their_mean_size": 11.6}, "rev-vdW-DF2 against r²SCAN+rVV10": {"on_each_member's_sign": {"agree": 2, "disagree": 0}, "on_each_pair's_order": {"agree": 1, "disagree": 0}, "mean_difference": -0.115, "mean_absolute_difference_as_percent_of_the_mean_size": 36.5, "mean_absolute_difference_in_changes_between_members_as_percent_of_their_mean_size": 2.3}, "RPBE against r²SCAN+rVV10": {"on_each_member's_sign": {"agree": 2, "disagree": 0}, "on_each_pair's_order": {"agree": 1, "disagree": 0}, "mean_difference": -0.445, "mean_absolute_difference_as_percent_of_the_mean_size": 141.3, "mean_absolute_difference_in_changes_between_members_as_percent_of_their_mean_size": 20.9}}}]}